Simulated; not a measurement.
{"formula": "Sc2Cr4Ga3N3", "space_group": "C2/c", "property": "relaxed structure and formation energy", "method": {"name": "r²SCAN", "program": "dft", "known_error": "On compounds other than oxides and halides in our tests, it missed measured formation enthalpies by 0.06 eV per atom and volumes by 1.6% on average. Its competing phases and elements may have used any of our builds. Put on one zero, their energies agreed within 0.13 meV per atom in nine of ten, but about one magnetic run in fifty ended in another state."}, "notes": ["A learned potential took the relaxation's first steps, and DFT finished it. No distortion of lower symmetry was looked for, except any that an order of spins or orbitals brings, so the crystal may be unstable against one.", "The hull is built from a list of measured and predicted phases of these elements, in the same method. Most of those were relaxed by a learned potential and then loosely by DFT, which in a few left the potential's cell as it was.", "In our tests the cohesive energies of 22 transition metals missed by 0.4 eV per atom on average, and a compound carries its elements' errors in proportion.", "A label such as Cr1 counts that element's sites, in the structure's order.", "Our list of phases has no other structure of this formula, so none was compared.", "r²SCAN can choose the wrong magnetic order, or give one to a crystal that really has none."], "caution": "Some of these results are doubtful; see the notes after them.", "values": {"formation_energy_eV_per_atom": -0.841, "energy_above_hull_meV_per_atom": 99, "cohesive_energy_eV_per_atom": 4.58, "band_gap_eV": 0.36, "gap_is_direct": false, "least_direct_gap_eV": 0.57, "density_g_per_cm3": 5.95, "volume_Å3_per_atom": 12.78, "magnetic_order": "antiferromagnetic", "kind_of_order_is_decided_in_this_method": true, "net_moment_μB_per_formula_unit": 0.0, "dimensions_of_bonding": 3, "is_polar": false, "nearest_neighbours_Å": {"Cr–N": 2.06, "Sc–N": 2.18, "Cr–Ga": 2.63}, "neighbours": {"Sc": "3 N (2 at 2.18 and 1 at 2.19 Å), 3 Ga (1 at 2.97, 1 at 2.98 and 1 at 2.99 Å), 8 Cr at 2.99 to 3.03 Å and 1 Sc at 3.16 Å", "Cr1 and Cr2": "3 N at 2.06 to 2.08 Å, 3 Ga at 2.63 to 2.64 Å, 5 Cr at 2.84 to 3.02 Å and 4 Sc at 2.99 to 3.03 Å", "Ga1 and Ga2": "4 Cr at 2.63 to 2.64 Å, 4 Ga at 2.66 to 2.68 Å and 2 Sc at 2.97 to 2.99 Å", "N1 and N2": "4 Cr at 2.06 to 2.08 Å and 2 Sc at 2.18 to 2.19 Å [NCr₄Sc₂ octahedron, angles 87 to 94°]"}, "lowest_mixture_of_other_formulas": [{"formula": "CrGa", "space_group": "P4/mmm", "share_of_atoms": 0.5, "formation_energy_eV_per_atom": -0.126, "structure_is_by_analogy": true}, {"formula": "ScCrN2", "space_group": "Fd-3m", "share_of_atoms": 0.333, "formation_energy_eV_per_atom": -1.539, "structure_is_from": "our own calculations"}, {"formula": "ScN", "space_group": "Fm-3m", "share_of_atoms": 0.167, "formation_energy_eV_per_atom": -2.18, "structure_is_from": "the Materials Project"}], "energy_above_that_mixture_meV_per_atom": 99}, "structure": {"cell": {"a": 9.055, "b": 5.181, "c": 13.433, "beta": 103.26}, "sites": [["Sc", "8f", 0.0494, 0.0835, 0.8994], ["Cr", "8f", 0.1122, 0.4155, 0.0865], ["Cr", "8f", 0.2218, 0.4155, 0.4135], ["Ga", "4e", 0, 0.4813, 0.25], ["Ga", "8f", 0.2165, 0.1308, 0.2501], ["N", "4c", 0.25, 0.25, 0], ["N", "8f", 0.0843, 0.2531, 0.4999]], "relaxed_in": "r²SCAN", "before_relaxation": {"source": "a calculated one from the Open Quantum Materials Database", "space_group": "C2/c", "cell": {"a": 8.958, "b": 5.201, "c": 12.857, "beta": 103.58}, "sites": [["Sc", "8f", 0.0453, 0.0828, 0.8889], ["Cr", "8f", 0.1088, 0.4201, 0.0725], ["Cr", "8f", 0.2234, 0.4159, 0.4272], ["Ga", "4e", 0, 0.4443, 0.25], ["Ga", "8f", 0.2352, 0.1505, 0.2497], ["N", "4c", 0.25, 0.25, 0], ["N", "8f", 0.0823, 0.2472, 0.5]]}}, "notes_on_the_results": {"notes": ["Through its 3 N, Sc shares edges with 1 Sc and 2 Cr, and corners with 1 Sc (Sc–N–Sc 180°) and 8 Cr. Through its 3 N, each Cr shares edges with 1 Sc and 2 Cr, and corners with 4 Sc and 5 Cr (Cr–N–Cr 93 to 180°). That count leaves out Ga.", "The formation energy is relative to hcp Sc (ferromagnetic in r²SCAN, unlike the real metal; the moments lower that metal by about 40 meV per Sc atom), antiferromagnetic bcc Cr, α-Ga and N₂ molecules.", "The band gap is indirect, from a point near k = (0, 0.64, 0) to a point near k = (0.07, 0, −0.04). The least direct gap lies at a point near k = (0, 0.62, 0). Here k is in the reciprocal axes of the conventional cell.", "Without a U, the gap in r²SCAN of a compound with moments on an open d shell can be several times too narrow."]}, "run_times": {"relaxation_and_ground_state": ["The learned potential PET-OMat, first guess at the structure, which DFT may not use (24 atoms): 8 s on 4 vCPUs (AMD EPYC).", "r²SCAN single point (24 atoms, 36 k-points, spin-polarised): 84 s on 4 vCPUs (Intel Xeon).", "r²SCAN single point, 56 runs: from 13 s to 2.9 min (both of those: 24 atoms, 192 k-points, spin-polarised, light settings) on 16 vCPUs, summing to 79 min.", "r²SCAN relaxation, with its SCF unconverged (24 atoms, 147 k-points, spin-polarised, 6 steps): 14 min on 16 vCPUs (Intel Xeon).", "r²SCAN relaxation (24 atoms, 147 k-points, spin-polarised, 19 steps): 57 min on 32 vCPUs (Intel Xeon).", "r²SCAN relaxation, 6 runs (24 atoms): from 24 s (72 k-points, spin-polarised, 6 steps) to 3.4 min (147 k-points, spin-polarised, 7 steps) on 16 vCPUs, summing to 9.2 min.", "r²SCAN single point with band energies, 2 runs (24 atoms, 147 k-points, spin-polarised): 64 s (bands at 147 k-points) and 79 s (bands at 24 k-points) on 16 vCPUs.", "Together these used 58 vCPU-hours."]}}